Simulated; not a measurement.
{"formula": "RhGe", "space_group": "Pnma", "property": "plasma frequency and Fermi velocity", "method": {"name": "r²SCAN", "program": "The DFT code and BoltzTraP2 26.3.1", "known_error": "In our tests on 28 metals, its plasma frequencies missed the measured ones by 13% in the median and were mostly too high, most of all in the magnets Fe and FeSn, at 1.7 and 2.6 times the measured."}, "notes": ["BoltzTraP2 interpolated the bands from 1920 irreducible k-points. The sums over the Fermi surface are at 300 K, without spin–orbit coupling. The plasma frequency is Drude's, unscreened. All electrons are taken to have one mean free path λ, which isn't calculated. Correlations that make electrons heavier are left out."], "structure": {"cell": {"a": 5.653, "b": 3.336, "c": 6.411}, "sites": [["Rh", "4c", 0.0044, 0.25, 0.204], ["Ge", "4c", 0.1926, 0.25, 0.5664]], "relaxed_in": "r²SCAN", "starting_structure": "a measured one from the Crystallography Open Database"}, "values": {"plasma_frequency_eV": 4.15, "rms_fermi_velocity_1e5_m_per_s": 4.71, "resistivity_times_mean_free_path_1e-16_ohm_m2": 13.9, "lowest_plasma_frequency_eV": 2.56, "highest_plasma_frequency_eV": 5.74, "resistivity_times_mean_free_path_along_best_axis_1e-16_ohm_m2": 7.74, "resistivity_times_mean_free_path_along_worst_axis_1e-16_ohm_m2": 31.1}, "ground_state": {"method": "r²SCAN", "program": "dft", "energy_above_hull_meV_per_atom": 0, "magnetic_order": "none"}, "notes_on_the_results": {"notes": ["The plasma frequency is 5.74 eV along b, 3.51 along c and 2.56 along a, with a root mean square of 4.15.", "The resistivity times λ is 7.74 × 10⁻¹⁶ Ω m² along b, 18.5 along c and 31.1 along a, with a harmonic mean of 13.9."]}, "run_times": {"this_property": ["r²SCAN single point with band energies (8 atoms, 360 k-points, bands at 117 k-points): 15 s on 4 vCPUs (AMD EPYC).", "r²SCAN single point with band energies, 7 runs (8 atoms, 360 k-points): from 9 s (bands at 295 k-points) to 32 s (bands at 960 k-points) on 16 vCPUs, summing to 2.1 min.", "BoltzTraP2, band interpolation and Boltzmann transport, 4 runs (8 atoms, 6 bands): from 4 s (117 irreducible k-points) to 18 s (1,920 irreducible k-points) on 4 vCPUs (Intel Xeon), summing to 31 s.", "Together these used 36 vCPU-minutes."]}}